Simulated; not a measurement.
{"material": "amorphous Sn₆₅In₂₄Zn₁₁ oxide", "nominal_atomic_percent": {"In": 8.66, "O": 63.9, "Sn": 23.47, "Zn": 3.97}, "how_its_cells_were_made": "The learned potential PET-MAD-S 1.6 cooled 6 melts of about 99 atoms (starting temperature 3500 to 3900 K) at 76 to 260 K/ps, with its pressure corrected to DFT's, to 45% of their starting temperature, and then to 300 K in a few ps. VASP, in r²SCAN+rVV10 without spin, then relaxed each glass's atoms and volume at 0 K. Springs kept the hot anions from pairing. So fast a quench leaves more disorder than a real glass has, and the composition may really crystallise or unmix.", "cell": "Number 5 of 6. One cell's values scatter about the glass's.", "atoms_in_the_cell": {"In": 8, "O": 62, "Sn": 23, "Zn": 4}, "structure": {"method": "A learned potential's quench, last relaxed in r²SCAN+rVV10 by our DFT code.", "cubic_cell_side_angstrom": 10.606, "positions_angstrom": {"In": [[2.86, 4.27, 1.06], [6.03, 9.36, 3.2], [2.26, 0.01, 7.9], [8.3, 8.6, 1.0], [0.07, 3.13, 2.41], [0.93, 0.06, 1.52], [6.6, 3.65, 8.34], [3.77, 6.1, 8.84]], "O": [[6.69, 4.63, 5.43], [0.63, 2.54, 7.21], [2.36, 4.76, 5.94], [7.5, 10.4, 2.11], [7.46, 9.81, 5.05], [3.16, 2.21, 5.66], [8.37, 7.07, 5.49], [0.37, 6.32, 3.97], [8.88, 1.52, 10.21], [10.07, 3.92, 9.42], [1.96, 0.49, 3.52], [1.92, 3.16, 3.44], [2.89, 5.77, 2.63], [0.8, 4.87, 1.28], [1.95, 6.63, 7.81], [4.39, 5.03, 10.54], [5.47, 8.04, 4.77], [2.1, 7.25, 0.34], [7.38, 7.75, 2.66], [0.35, 8.29, 5.91], [2.1, 4.19, 9.31], [7.21, 8.29, 7.35], [1.13, 2.12, 0.74], [7.48, 9.41, 9.81], [8.53, 5.03, 3.81], [4.71, 7.58, 7.44], [2.44, 9.04, 9.19], [7.5, 5.71, 7.57], [10.45, 5.47, 6.63], [4.87, 4.71, 7.72], [4.57, 5.8, 5.3], [8.28, 0.4, 7.39], [7.85, 1.73, 4.91], [9.66, 9.01, 3.74], [10.08, 3.16, 4.9], [3.87, 2.42, 1.6], [2.88, 1.64, 9.04], [8.91, 3.77, 1.54], [5.9, 2.11, 9.96], [5.01, 7.56, 10.0], [10.01, 1.14, 2.56], [10.18, 6.54, 9.53], [10.14, 9.48, 0.23], [5.16, 10.23, 7.16], [1.37, 8.74, 2.54], [7.75, 6.74, 10.56], [2.74, 7.74, 4.72], [4.84, 3.31, 4.05], [4.88, 10.1, 10.08], [9.69, 8.75, 8.18], [10.13, 0.15, 5.45], [5.7, 2.42, 6.8], [5.05, 0.42, 4.22], [6.75, 2.46, 2.38], [7.38, 4.27, 10.19], [5.74, 5.59, 2.49], [2.51, 10.04, 6.01], [0.36, 0.58, 8.75], [9.76, 6.87, 1.64], [2.96, 10.53, 0.98], [8.45, 3.32, 7.23], [4.47, 8.32, 2.18]], "Sn": [[3.55, 8.71, 0.35], [6.2, 6.71, 6.28], [9.22, 5.27, 0.26], [1.4, 3.14, 5.41], [9.01, 7.03, 3.56], [0.64, 5.24, 8.46], [9.13, 10.44, 9.24], [1.43, 6.57, 5.75], [4.44, 3.86, 5.96], [1.26, 9.45, 4.49], [8.66, 4.86, 5.92], [4.34, 6.75, 3.53], [8.69, 0.26, 3.68], [6.28, 0.75, 5.91], [1.19, 6.75, 2.1], [9.0, 9.0, 6.27], [9.41, 1.81, 6.41], [4.15, 1.29, 10.55], [5.8, 9.0, 8.67], [7.51, 2.49, 0.58], [0.93, 2.43, 9.4], [3.56, 1.75, 3.58], [6.66, 4.1, 3.45]], "Zn": [[4.04, 8.85, 6.0], [8.34, 7.18, 8.68], [5.99, 5.96, 0.51], [0.73, 8.22, 9.59]]}}, "density": {"method": "The volume that VASP's r²SCAN+rVV10 gave after the learned potential's quench.", "known_error": "It was 4% from the measured density (root mean square) in 45 oxide glasses and dense films.", "g_per_cm3": 6.82}, "thermal_conductivity": {"method": "Calculated by the harmonic theory of Allen and Feldman, in r²SCAN+rVV10 without spin, by our plane-wave PAW DFT code. That relaxed the cell's atoms again at its volume, to 0.003 eV/Å, and found its force constants by perturbation theory, at 500 eV and Γ. They were interpolated to 4×4×4 wavevectors, with the long-ranged forces of the Born charges. A mode's diffusivity sums its couplings to the others by the heat flux, and we gave that sum's delta function a Gaussian's standard deviation of 1.1 meV, which is four spacings of the lower half of the modes. The modes have Bose–Einstein statistics, and the structure is frozen at every temperature. Anharmonicity, the long free paths of sound waves, any electrons' heat and a film's interfaces are left out.", "known_error": "It usually reads low, and it failed its check on films. For about 55 bulk oxide glasses at room temperature, it gave a median 0.8 of the measured value, and 0.65 to 1.1 for eight in ten. About a quarter of those were measured as diffusivities, which we multiplied by our own heat capacities. For 19 oxide and nitride films the median was 0.8 too, but that range was 0.5 to 1.6, and it predicted the changes between one laboratory's films no better than assuming none. In–Zn and In–Ga–Zn oxides read 0.45 to 0.75, and no oxide of Hf or Zr could be checked. Other temperatures are nearly unchecked, and the cold values can be much lower still, as Si₃N₄'s was at 100 K.", "at_300_k_w_per_m_k": 0.859, "along_x_y_and_z_at_300_k_w_per_m_k": [0.897, 0.842, 0.839], "by_temperature_w_per_m_k": {"100 K": 0.456, "150 K": 0.613, "200 K": 0.725, "250 K": 0.804, "300 K": 0.859, "400 K": 0.927, "500 K": 0.964, "600 K": 0.986}}, "dielectric_response": {"method": "Perturbation theory in r²SCAN+rVV10 by our DFT code, on a shifted 2×2×2 mesh, with the ions' part from the harmonic modes at Γ. One soft mode can dominate that part in a cell.", "known_error": "These weren't themselves checked against measurements. In 356 oxide cells both constants were a median 2% above those of a method in VASP, whose static constant erred by about 25% against measured oxides. That one was 1.6 to 1.8 times too high for five of nine films with much La or Zr, and only 0.4 to 0.6 of the four highest measured constants, those of Nb₂O₅, SrTa₂O₆, LaLuO₃ and a bismuth borate.", "electronic_dielectric_constant": 4.47, "static_dielectric_constant": 18.5, "mean_born_charges_e": {"In": 3.42, "O": -2.11, "Sn": 4.11, "Zn": 2.28}}, "notes_on_the_results": {"remarks": ["1 of the 6 melts showed Bragg peaks at first, and ended amorphous only when cooled again, faster."]}, "run_times": ["r²SCAN+rVV10 relaxation, perturbation theory with a field and Allen–Feldman sums in our DFT code (97 atoms): 725 s on 16 vCPUs (AMD EPYC)."]}